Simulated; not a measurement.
{"formula": "Nb3SBr7", "space_group": "P3m1", "property": "point defect", "of": {"defect": "Nb vacancy"}, "method": {"name": "HSE06 supercell at one k-point, with the atoms held where r²SCAN+rVV10 left them after a search in PBEsol, and corrected for its size", "program": "VASP 6.6.1, with our DFT code for the band gap and the permittivities, and pydefect 0.10.1 for the correction"}, "notes": ["Charges from +3 to −3 were calculated, in a supercell of 55 atoms whose images lie 9.5 Å apart. There, at one mean-value k-point, away from Γ, VASP relaxed twelve defect structures with PBEsol, and then, with r²SCAN+rVV10, the best at each charge that the defect held. A relaxation stops, often at its first step in the second functional, once it is predicted to gain under 4 meV more in the first or 8 meV in the second, and that gain is counted. One that runs out of steps may have up to 50 meV left. The size correction (after Kumagai and Oba) uses a static permittivity of 5.2 to 9.4 by axis."], "caution": "Some of these results are doubtful; see the notes after them.", "values": {"host_band_gap_eV": 1.6, "stable_charges": [0, -1], "further_charges_may_be_stable": true, "transition_levels": [{"charges": "0/-1", "above_valence_band_eV": 0.75, "below_conduction_band_eV": 0.85}]}, "structure": {"cell": {"a": 7.114, "c": 6.32}, "sites": [["Nb", "3d", 0.1347, 0.8653, 0], ["S", "1a", 0, 0, 0.2729], ["Br", "1b", "1/3", "2/3", 0.7775], ["Br", "3d", 0.5017, 0.4983, 0.2283], ["Br", "3d", 0.8308, 0.1692, 0.7324]], "relaxed_in": "r²SCAN+rVV10", "starting_structure": "a calculated one from the Materials Project"}, "ground_state": {"method": "r²SCAN+rVV10", "program": "our DFT code", "energy_above_hull_meV_per_atom": 0, "magnetic_order": "none"}, "notes_on_the_results": {"notes": ["VASP then ran HSE06 on three of the defect's structures and on the perfect cell, with the atoms held. Those are the states that were stable in r²SCAN or might become so, and the hybrid hasn't tested any other charge. The valence-band top is the perfect cell's highest level, moved by r²SCAN's step from its k-point to the true top, and the gap of 1.6 eV is HSE06's by our DFT code.", "As the Fermi level rises through the gap, the defect's charge goes from 0 to −1. (0/−1) lies 0.75 eV above the valence-band top and 0.85 eV below the conduction-band bottom. No positive state was found to be stable in the gap.", "Counting from the valence-band top, the study from r²SCAN+rVV10's energies, in the same gap, has (0/−1) not settled; (−1/−2) at 1.59 eV.", "At a charge of 0, with one unpaired electron and 74% of the atoms' spin on two Nb, its nearest S (at first 2.39 Å away) moves about 0.05 Å inwards, its 5 nearest Br (at first 2.55 to 2.82 Å away) move by up to 0.2 Å outwards and 0.1 Å inwards, and its 2 nearest Nb (at first 2.88 Å away) move about 0.05 Å outwards. At a charge of −1, its nearest S (at first 2.39 Å away) moves about 0.1 Å inwards, its 5 nearest Br (at first 2.55 to 2.82 Å away) move by up to 0.2 Å outwards and 0.1 Å inwards, and its 2 nearest Nb (at first 2.88 Å away) move about 0.05 Å outwards.", "At a charge of 0, HSE06 leaves a force of 1.1 eV/Å, net of any in the perfect cell, on an atom, so that state might gain up to some tenths of an eV by relaxing.", "The study in r²SCAN has these doubts, which the hybrid hasn't tested. Two or more of the vacancy's holes can bond the anions around it in many ways, and the search began from few of those. In our tests on cations' vacancies a wider one lowered some states by over 1 eV, and changed the stable charges of 25 of 38, mostly by adding a positive one low in the gap. So at the charges that hold that many holes the energy may be too high, and a stable charge or a level may be missing or wrong.", "The remaining notes are on the crystal's structure and ground state.", "At its size, the gap in r²SCAN+rVV10 is typically 20 to 40% too narrow, by our tests, and can be under half the real one."], "on_the_method": {"known_error": "This sort of defect wasn't checked systematically, but donors' levels deeper than 0.1 eV were 0.3 eV from measured ones on average, and anion vacancies' 0.5 eV."}}, "run_times": {"this_property": ["Our DFT code, r²SCAN single point, 2 runs (11 atoms): 9 s (48 k-points) and 15 s (162 k-points) on 4 vCPUs (AMD EPYC).", "Our DFT code, r²SCAN single point with band energies (11 atoms, 5×5×5 k-mesh, bands at 75 k-points): 10 s on 16 vCPUs (AMD EPYC).", "Our DFT code, r²SCAN single point with band energies (11 atoms, 5×5×5 k-mesh, bands at 29 k-points): 16 s on 4 vCPUs (AMD EPYC).", "Our DFT code, HSE06 single point with band energies (11 atoms, 80 k-points, bands at 1 k-point): 41 s on 16 vCPUs (AMD EPYC).", "Our DFT code, r²SCAN single point with band energies (11 atoms, 80 k-points, bands at 4 k-points): 9 s on 4 vCPUs (AMD EPYC).", "Our DFT code, r²SCAN DFPT Γ-point phonons, permittivity and Born charges with their ground state (11 atoms, 5×5×5 k-mesh, further k-points of its own for the field's response): 40 s on 16 vCPUs (AMD EPYC).", "pydefect, finite-size charge corrections, 15 runs: 2 to 3 s each on 4 vCPUs, summing to 37 s.", "Its runs, timed or not, include those on the perfect crystal, and the semilocal search for the defect's structures."]}}